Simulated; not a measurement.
{"formula": "EuBr2F", "space_group": "P6_3/mmc", "property": "relaxed structure and formation energy", "method": {"name": "r²SCAN+rVV10", "program": "dft", "known_error": "On layered crystals in our tests, it missed measured formation enthalpies by 0.08 eV per atom and volumes by 1.9% on average. Its competing phases and elements may have used any of our builds. Put on one zero, their energies agreed within 0.13 meV per atom in nine of ten, but about one magnetic run in fifty ended in another state."}, "notes": ["A learned potential took the relaxation's first steps, and DFT finished it. No distortion of lower symmetry was looked for, except any that an order of spins or orbitals brings, so the crystal may be unstable against one.", "The hull is built from a list of measured and predicted phases of these elements, in the same method. Most of those were relaxed by a learned potential and then loosely by DFT, which in a few left the potential's cell as it was.", "Our list of phases has no other structure of this formula, so none was compared.", "r²SCAN can make the volume of a compound of divalent Eu 5% too small. It also binds trivalent Eu too weakly, by about 0.6 eV for each Eu atom beyond its usual error, in our test against measurement."], "caution": "Some of these results are doubtful; see the notes after them.", "values": {"formation_energy_eV_per_atom": -2.577, "energy_above_hull_meV_per_atom": 41, "cohesive_energy_eV_per_atom": 4.14, "band_gap_eV": 0.0, "states_at_fermi_level_per_eV_per_atom": 0.92, "unenhanced_sommerfeld_coefficient_mJ_per_K2_per_mol_of_atoms": 2.16, "density_g_per_cm3": 5.6, "volume_Å3_per_atom": 24.5, "magnetic_order": "ferromagnetic", "kind_of_order_is_decided_in_this_method": false, "net_moment_μB_per_formula_unit": 6.02, "dimensions_of_bonding": 2, "is_polar": false, "nearest_neighbours_Å": {"Eu–F": 2.34, "Eu–Br": 3.06}, "neighbours": {"Eu": "3 F at 2.34 Å and 6 Br at 3.06 Å", "Br": "3 Eu at 3.06 Å", "F": "3 Eu at 2.34 Å"}, "lowest_mixture_of_other_formulas": [{"formula": "Eu2Br5", "space_group": "P2_1/m", "share_of_atoms": 0.525, "formation_energy_eV_per_atom": -2.128, "structure_is_by_analogy": true}, {"formula": "Eu2F5", "space_group": "Ibam", "share_of_atoms": 0.35, "formation_energy_eV_per_atom": -4.287, "structure_is_from": "our own calculations"}, {"formula": "Br2", "share_of_atoms": 0.125}], "energy_above_that_mixture_meV_per_atom": 41}, "structure": {"cell": {"a": 4.053, "c": 13.776}, "sites": [["Eu", "2b", 0, 0, 0.25], ["Br", "4f", "1/3", "2/3", 0.607], ["F", "2c", "1/3", "2/3", 0.25]], "relaxed_in": "r²SCAN+rVV10", "before_relaxation": {"source": "a calculated one, made by putting other elements into a structure from the Materials Project or the Crystallography Open Database and relaxing it with the learned potential PET-OMat", "space_group": "P6_3/mmc", "cell": {"a": 4.142, "c": 14.893}, "sites": [["Eu", "2b", 0, 0, 0.25], ["Br", "4f", "1/3", "2/3", 0.6161], ["F", "2c", "1/3", "2/3", 0.25]]}}, "notes_on_the_results": {"notes": ["The states at the Fermi level are averaged over about 0.1 eV. Its bands overlap so little that this average may be what gives it most of them, so they and the Sommerfeld coefficient are only rough.", "Through its 6 Br and 3 F, Eu shares faces with 6 Eu.", "The strongest bonds, judged by their lengths, form layers, and the shortest contact between those is Br–Br at 3.77 Å.", "The formation energy is relative to distorted bcc Eu (antiferromagnetic in r²SCAN+rVV10), solid Br₂ and F₂ molecules.", "Its Eu has a moment of about 6 μB, which marks it as trivalent, or nearly so. The real trivalent ion has no moment in its ground state, since its orbital moment, which is left out here, cancels its spin. r²SCAN+rVV10 also puts its one empty majority-spin 4f level at or just above the Fermi level, which closes any real gap or makes it far too narrow.", "The magnetic order is undecided, since an order that lay near or below parallel spins in rougher runs has no final run on this structure.", "A distortion to a lower symmetry strains the crystal by up to 0.3% and shifts atoms by up to 0.05 Å, which is averaged out in the structure that is given. Before that averaging, Eu has 3 F (2 at 2.33 and 1 at 2.36 Å).", "It has no gap, as the valence and conduction bands overlap, by at least 0.14 eV. r²SCAN puts europium's filled 4f states too high, which often closes a gap, and then makes its magnetic order unreliable. In that functional the crystal's electrons nearly fill whole bands, so the real one may well be a semiconductor.", "r²SCAN+rVV10 can choose the wrong magnetic order in a metal."]}, "run_times": {"relaxation_and_ground_state": ["r²SCAN+rVV10 single point, 11 runs (8 atoms, spin-polarised): from 21 s (147 k-points, light settings) to 74 s (196 k-points, light settings) on 4 vCPUs, summing to 8.7 min.", "r²SCAN+rVV10 single point, 5 runs (spin-polarised): from 21 s (16 atoms, 72 k-points, light settings) to 30 s (8 atoms, 480 k-points) on 16 vCPUs, summing to 2.1 min.", "r²SCAN+rVV10 relaxation, 6 runs (spin-polarised): from 28 s (8 atoms, 243 k-points, 2 steps) to 3.2 min (16 atoms, 96 k-points, 10 steps) on 16 vCPUs, summing to 10 min.", "r²SCAN+rVV10 single point, 9 runs (spin-polarised, light settings): from 5 s (16 atoms, 98 k-points) to 31 s (32 atoms, 36 k-points) on 16 vCPUs, summing to 2.6 min.", "r²SCAN+rVV10 single point, 2 runs (spin-polarised, light settings): 11 s (8 atoms, 72 k-points) and 21 s (16 atoms, 49 k-points) on 4 vCPUs.", "r²SCAN+rVV10 relaxation, 6 runs (spin-polarised): from 17 s (16 atoms, 240 k-points, 2 steps) to 3.8 min (32 atoms, 120 k-points, 6 steps) on 16 vCPUs, summing to 10 min.", "r²SCAN+rVV10 single point with band energies, 2 runs (8 atoms, 480 k-points, spin-polarised): 19 s (bands at 239 k-points) and 22 s (bands at 10 k-points) on 16 vCPUs.", "Together these used 7.5 vCPU-hours."]}}